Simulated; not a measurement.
{"fragment": "Si(CH3)3", "formula": "SiC3H9", "face": "Pt(111)", "about": "Part of a network of reactions for the thermal atomic layer deposition of Pt on itself. The slab was cut from the crystal at rev-vdW-DF2's lattice (a = 3.954 Å), and is 6.8 Å thick, with its lowest 50% of atoms held. In rev-vdW-DF2's tests of this slab with Cl, CO and an adatom, a finer k-mesh than the energies' moved an energy of adsorption by up to 0.02 eV (1.5%), a wider cell (where the site was the same) by 0.03 eV (1.7%), and more held layers by 0.04 eV (2.7%), where the percentages are of those energies' mean size.", "method": "Plane-wave PAW DFT. rev-vdW-DF2 made the structures and vibrations, from starts that learned potentials proposed, and r²SCAN+rVV10, optB88-vdW and RPBE are single points on those structures. optB88-vdW is close kin to rev-vdW-DF2, so their agreement shows little, and RPBE has no dispersion, so it binds large fragments too weakly. A star marks what is adsorbed. Each fragment is alone in its cell on a clean face, where a film that grows is crowded and rough. Energies are electronic, with no zero-point energy unless they say so. The slab is Pt76, with its lowest 38 atoms held, in a cell of 1.29 nm² by 25 Å, with a dipole correction. Its k-mesh is 2×2 shifted for structures and 3×3 shifted for energies, which are extrapolated from a Gaussian smearing of 0.2 eV. Each energy had a search for lower electronic states. rev-vdW-DF2's also tested for a magnet, and the other methods have spin only where it found one. Free molecules and solids were relaxed in rev-vdW-DF2 too, in cells and meshes of their own, and each method has one cutoff for them and the slab. Atoms count as bonded within 1.22 times the sum of their covalent radii plus 0.1 Å, and hollows of different stacking aren't told apart. Wavenumbers are with the slab held still, so by the reduced mass the stretch of a bond to one of its atoms is too low, by up to about half where that atom is much the lighter.", "search": "The learned potential PET-MAD relaxed 112 starts, which were made by docking it at random sites. It then tried 64 changes to the lowest. Another learned potential relaxed 144 more starts. DFT relaxed 3 of the proposed structures.", "known_errors": ["Against 9 binding energies of H, O and small molecules on Ru, Rh and Ir, derived from measurements, the mean absolute error was 0.33 eV (29% of the mean size) in rev-vdW-DF2, 0.49 (43%) in r²SCAN+rVV10, 0.33 (29%) in optB88-vdW and 0.29 (25%) in RPBE. In rev-vdW-DF2, all of them were too strong. RPBE's error is mostly that of NH₃ and two alkanes, which it binds too weakly or not at all. In rev-vdW-DF2, 7 differences between them of over 0.2 eV (0.61 on average) were 25% off, and 100% had the right sign. So rev-vdW-DF2 missed our pass mark (0.2 eV and 25%, with differences under 50% off and 85% right in sign). Trends between faces are barely tested. No measured case had a halogen, a precursor or a large ligand, or was on Mo or a compound.", "A random 75 early fragments were searched again, about three times as hard and from another seed. In rev-vdW-DF2 that found a state over 0.1 eV lower (3% of a mean formation energy) in 6 of them, by at most 0.8 eV. The larger ones among them had had about 50 to 65 starts on PET-MAD, where later ones have 112."], "formation_energy_eV": {"reaction": "3 CH4(g) + SiH4(g) → Si(CH3)3* + 3.5 H2(g)", "rev-vdW-DF2": -0.92, "r²SCAN+rVV10": -1.12, "optB88-vdW": -1.01, "RPBE": 0.42, "range": "1.54 eV, 178% of their mean size (0.20 eV without RPBE)", "signs": "differ, but only by RPBE's"}, "in_rev-vdW-DF2": {"bonded": "Si to 1 Pt", "bonds_to_the_slab_Å": {"Si5–Pt(s)": [2.38]}, "own_bonds_Å": {"C1–Si5": 1.88, "Si5–C6": 1.88, "Si5–C10": 1.88}, "bader_charge_e": 0.61, "bader_charges_e": {"C1": -0.71, "Si5": 2.6, "C6": -0.71, "C10": -0.71}, "work_function_eV": {"clean": 5.95, "with_it": 5.4}, "d_band_centre_of_the_bonded_atoms_when_clean_eV": -2.18, "largest_move_of_a_slab_atom_Å": 0.19, "wavenumbers_cm-1": "35 45 47 153 154 174 185 202 203 208 210 298 600 658 659 662 714 715 804 826 827 1219 1220 1231 1374 1380 1381 1388 1389 1400 2908 2910 2911 2982 2983 2986 2994 2995 2995", "structure_Å": "C1 0.00 0.00 3.21; H2 -1.05 -0.09 2.88; H3 0.02 -0.02 4.32; H4 0.38 0.98 2.88; Si5 1.06 -1.42 2.57; C6 0.37 -3.04 3.22; H7 0.38 -3.01 4.32; H8 -0.67 -3.21 2.89; H9 0.97 -3.91 2.89; C10 2.82 -1.20 3.21; H11 3.27 -0.25 2.88; H12 3.48 -2.02 2.89; H13 2.79 -1.20 4.32; Pt(s) 1.06 -1.42 0.19"}, "run_times": ["a search for a fragment's poses with the learned potential PET-MAD (89 atoms): 304 s on 16 vCPUs (AMD EPYC).", "relaxations with a learned potential, and not DFT (89 atoms): 17 s on one shared H100.", "rev-vdW-DF2 relaxation of a slab, 4 runs (76 to 89 atoms): 85 to 605 s each on 16 vCPUs (AMD EPYC, Intel Xeon).", "rev-vdW-DF2 single point on a slab, with a search for lower electronic states, 3 runs (76 to 89 atoms): 26 to 981 s each on 16 vCPUs (AMD EPYC, Intel Xeon).", "r²SCAN+rVV10 single point on a slab, with a search for lower electronic states, 2 runs (76 to 89 atoms): 201 to 241 s each on 16 vCPUs (AMD EPYC).", "optB88-vdW single point on a slab, with a search for lower electronic states, 2 runs (76 to 89 atoms): 85 to 106 s each on 16 vCPUs (AMD EPYC).", "RPBE single point on a slab, with a search for lower electronic states, 2 runs (76 to 89 atoms): 88 to 130 s each on 16 vCPUs (Intel Xeon).", "rev-vdW-DF2 force constants of an adsorbate by finite differences in the DFT code, 3 runs (89 atoms): 779 to 2,262 s each on 16 vCPUs (AMD EPYC, Intel Xeon)."]}